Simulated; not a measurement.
{"formula": "Rb2MnSbF6", "space_group": "I4/mmm", "property": "Mössbauer parameters", "of": {"nucleus": "121Sb"}, "method": {"name": "r²SCAN", "program": "dft", "known_error": "In our tests its isomer shifts missed 16 measured ones by 0.5 mm/s on average, and its quadrupole couplings missed 83 measured ones of various elements, three of them Sb's, by 10% in the median."}, "notes": ["The parameters are for atoms at rest. Velocities are for the γ ray of 37.13 keV. They are calculated without the U, on the structure and in the magnetic order that r²SCAN+U gave. The coupling is eQVzz, for the ground level's tabulated quadrupole moment Q of −543 mb (Stone, IAEA, INDC(NDS)-0833, 2021).", "The hyperfine field rests on the calculated magnetic order, leaves out its orbital and dipolar parts, and isn't given as a value. At Sb in Pd₂MnSb it was 15% too large (Phys. Rev. C 13, OSTI 7362589).", "The isomer shift is against InSb, from the density at the nucleus by a straight line that is fitted to the measured shifts of 16 sites. In our tests that line put InSb itself at +0.47 mm/s, and not at zero. How well it ranks similar crystals hasn't been tested.", "Spin–orbit coupling is left out, which can move the gradients at and beside Sb. In our tests it moved some heavy elements' by next to nothing, and Bi's in Bi₂Se₃ by over half.", "The gradients are those of the magnetic state, whose order, uneven filling of the orbitals or slight distortion can give a site a gradient or an asymmetry that the structure's symmetry forbids.", "The remaining notes are on the crystal's structure and ground state.", "In our tests on five chlorides and bromides, the gap in r²SCAN with a U was up to 1.5 eV too narrow. We have tested no fluoride, whose gap may be several eV too narrow.", "r²SCAN+U can choose the wrong magnetic order, or give one to a crystal that really has none."], "caution": "The crystal's structure or ground state is in some doubt; see the notes after the results.", "structure": {"cell": {"a": 6.096, "c": 10.226}, "sites": [["Rb", "4d", 0, 0.5, 0.25], ["Mn", "2a", 0, 0, 0], ["Sb", "2b", 0, 0, 0.5], ["F", "4e", 0, 0, 0.1984], ["F", "8h", 0.2466, 0.2466, 0]], "relaxed_in": "r²SCAN+U (U = 1.7 eV on Mn)", "starting_structure": "a calculated one from the Alexandria database"}, "values": {"sites": {"Sb": {"isomer_shift_mm_per_s": -8.51, "quadrupole_coupling_mm_per_s": 33.47, "Vzz_1e21_V_per_m2": -76.3, "asymmetry": 0, "Vzz_axis": "along c", "contact_hyperfine_field_T": null}}}, "ground_state": {"method": "r²SCAN+U", "program": "dft", "energy_above_hull_meV_per_atom": 227, "magnetic_order": "antiferromagnetic", "kind_of_order_is_decided_in_this_method": false}, "notes_on_the_results": {"notes": ["At Sb the calculation gives a contact hyperfine field of size 50.3 T.", "By Löwdin's projections, Sb's valence shell holds 1.89 s and 1.96 p electrons, of which the p orbital along the axis of Vzz holds 1.13 electrons, and the two across it 0.42 each on average. These counts move charge from anions to cations, so they compare only between sites with like neighbours, and to about 0.03 electron. In our tests such counts followed large changes of a gradient, but not always those of about 10%. In a few test crystals an s electron was worth about −19 mm/s of shift, and a p electron +1.", "The remaining notes are on the crystal's structure and ground state.", "The crystal's relaxation moved far from the starting structure.", "The magnetic order is undecided, since the orders that were compared may have ended in different structures or states.", "Against the structure on which the magnetic orders were first compared, the lowest one's relaxation strains the crystal by up to 10.9% and shifts atoms by up to 0.24 Å."]}, "run_times": {"this_property": ["r²SCAN single point (20 atoms, 36 k-points, spin-polarised): 23 s on 4 vCPUs (Intel Xeon).", "r²SCAN single point (20 atoms, 100 k-points, spin-polarised): 9 s on 16 vCPUs (Intel Xeon).", "r²SCAN single point with electric field gradients (20 atoms, 100 k-points, spin-polarised): 25 s on 16 vCPUs (Intel Xeon).", "r²SCAN single point (20 atoms, 100 k-points, spin-polarised): 34 s on 16 vCPUs (Intel Xeon).", "Together these used 20 vCPU-minutes."]}}